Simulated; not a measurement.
{"material": "amorphous Si₅₀Ge₂₂Ti₂₂Ba₆ oxide", "family": "optical oxide films and glasses", "design": {"base": "Si", "second": "Ge", "second_percent": 22, "third": "Ba", "third_percent": 6, "fourth": "Ti", "fourth_percent": 22}, "nominal_atomic_percent": {"Ba": 2.04, "Ge": 7.48, "O": 65.99, "Si": 17.01, "Ti": 7.48}, "method": "One cell of this glass, which learned potentials quenched from the melt and DFT then relaxed. One cell's values scatter about the glass's. Springs kept the hot anions from pairing. So fast a quench leaves more disorder than a real glass has, and the composition may really crystallise or unmix. VASP then calculated the cells in r²SCAN+rVV10 at one k-point, without spin. A learned potential proposes how the ions follow a strain or a field, and directions in which it slides are pinned. That can leave one cell's modulus a fifth too high. The moduli are Voigt's averages, an upper bound. Neighbours are counted within 1.32 times the cation's usual distance to its three nearest anions, and their means are over the cations. The mean bond length averages each kind of bond's median. The formation energy is from the elements' crystals and molecules, with no correction. The electrons' responses are plain r²SCAN's. The spectrum is of independent electrons on a finer mesh, with the empty bands raised by HSE06's shift. Tauc's line is fitted where α is 30,000 to 200,000 per cm, and no gap is given where it ends well below the cells' lowest transitions. The index is at 633 nm, from ε∞ in a finite field, with that spectrum's dispersion.", "check_against_measurements": {"summary": "Against measurements on dense films and bulk glasses of oxides and oxynitrides, this method's mean error, and its root-mean-square error in a change, were: density 1% low and 5% (45 cases); Young's modulus 18% low and 21% (29 cases); index 1% high and 3% (34 cases); dielectric constant κ 3% low and 37% (76 cases); Tauc gap 13% low and 23% (31 cases, and 1 with no value). Over amorphous materials of all sorts, they were 1% high and 2% for 50 bond lengths, and 1% high and 13% for 53 coordination numbers. No formation energy or thermal conductivity was compared.", "properties": {"density": {"bar": "met", "least_change_taken_as_resolved": "12%"}, "Young's modulus": {"bar": "missed, with an error in a change of 21% (23% among films), against a bar of 11% and 64% for predicting no change", "least_change_taken_as_resolved": "26%"}, "refractive index": {"bar": "missed, with an error in a change of 4.1% among films, against a bar of 3.5% and 19% for predicting no change", "least_change_taken_as_resolved": "7%"}, "dielectric constant κ": {"bar": "missed, with an error in a change of 37% (45% among films), against a bar of 15% and 90% for predicting no change", "least_change_taken_as_resolved": "57%"}, "Tauc gap": {"bar": "missed, with an error in a change of 23%, against a bar of 9% and 39% for predicting no change", "least_change_taken_as_resolved": "26%"}, "mean bond length": {"bar": "missed, with an error in a change of 2.7% among films, against a bar of 2% and 22% for predicting no change", "least_change_taken_as_resolved": "4%"}, "mean coordination number": {"bar": "missed, with an error in a change of 13% (15% among films), against a bar of 10% and 69% for predicting no change", "least_change_taken_as_resolved": "17%"}}}, "atoms_in_the_cell": {"Ba": 2, "Ge": 8, "O": 66, "Si": 17, "Ti": 7}, "density_g_per_cm3": 3.098, "youngs_modulus_gpa": 45.092, "mean_coordination": 4.382, "mean_bond_length_angstrom": 1.846, "formation_energy_ev_per_atom": -2.76, "static_dielectric_constant": 6.669, "refractive_index": 1.666, "tauc_gap_ev": 5.163, "bulk_modulus_gpa": 29.439, "shear_modulus_gpa": 18.114, "electronic_dielectric_constant": 2.714, "hse06_gap_between_levels_at_gamma_ev": 5.166, "failures": [], "structure_from_the_learned_potential": {"cubic_cell_side_angstrom": 11.378, "positions_angstrom": {"Ba": [[1.623, 10.034, 1.767], [3.174, 6.479, 3.922]], "Ge": [[6.197, 6.06, 0.917], [10.735, 4.932, 3.22], [1.209, 4.032, 7.115], [3.189, 0.588, 4.224], [0.623, 0.163, 9.883], [7.1, 1.557, 0.269], [0.354, 6.614, 0.79], [5.918, 5.276, 9.184]], "O": [[3.836, 6.866, 6.321], [3.903, 8.676, 10.961], [6.216, 11.265, 3.295], [7.839, 3.042, 0.746], [9.995, 9.899, 2.16], [2.317, 10.493, 4.521], [10.011, 5.359, 4.741], [6.707, 10.94, 8.215], [3.698, 0.294, 2.541], [3.361, 6.053, 10.832], [8.457, 3.41, 5.828], [4.643, 1.048, 5.072], [7.31, 1.182, 5.323], [1.882, 0.874, 10.883], [0.245, 2.888, 11.023], [7.43, 8.646, 6.994], [0.76, 0.147, 6.501], [0.336, 8.746, 3.871], [5.368, 6.86, 8.793], [1.365, 2.053, 1.834], [8.217, 0.224, 0.482], [0.171, 5.539, 10.807], [2.811, 3.599, 6.645], [0.999, 4.156, 8.831], [8.913, 9.228, 10.356], [0.757, 5.564, 6.333], [9.64, 1.084, 6.586], [2.108, 1.924, 4.305], [10.441, 10.525, 4.828], [3.804, 8.432, 2.218], [1.816, 5.708, 1.547], [10.932, 6.432, 2.373], [6.115, 7.79, 0.785], [7.387, 6.246, 5.294], [11.237, 1.188, 8.719], [5.015, 1.561, 7.79], [9.742, 4.08, 9.671], [0.763, 4.019, 3.663], [10.957, 10.961, 11.165], [5.344, 10.254, 1.011], [9.677, 3.903, 2.315], [4.762, 4.175, 8.52], [2.367, 7.778, 9.003], [1.422, 10.179, 9.174], [1.507, 7.896, 0.172], [11.055, 8.183, 9.053], [3.176, 3.822, 2.694], [10.004, 7.423, 6.279], [5.688, 1.459, 1.279], [6.069, 10.292, 5.664], [1.146, 8.826, 6.884], [6.419, 1.521, 10.065], [7.589, 2.002, 7.841], [4.81, 9.249, 7.619], [5.626, 3.898, 5.788], [9.818, 5.17, 7.416], [8.829, 8.568, 4.109], [6.064, 5.036, 10.882], [2.87, 3.307, 0.024], [7.77, 5.599, 1.516], [7.216, 3.833, 3.32], [0.152, 2.773, 6.576], [10.38, 7.729, 0.258], [7.449, 4.874, 8.445], [9.003, 6.657, 9.528], [4.818, 5.559, 1.855]], "Si": [[4.779, 8.723, 0.99], [11.319, 4.146, 10.061], [8.285, 1.914, 6.393], [5.244, 0.113, 2.024], [1.062, 8.76, 8.485], [10.539, 5.896, 6.18], [11.16, 1.282, 7.073], [10.189, 9.37, 3.694], [8.982, 5.212, 8.791], [2.808, 7.53, 10.646], [1.878, 2.986, 3.091], [6.27, 9.769, 7.184], [6.405, 1.13, 8.511], [8.097, 4.063, 1.973], [1.637, 2.314, 0.245], [9.842, 7.904, 10.121], [6.091, 0.276, 4.849]], "Ti": [[8.317, 7.757, 5.657], [9.405, 10.261, 0.422], [3.277, 4.847, 0.967], [0.75, 10.003, 5.456], [7.19, 4.425, 5.045], [4.535, 3.19, 7.064], [4.061, 7.622, 7.804]]}}, "structure_relaxed_by_dft": {"cubic_cell_side_angstrom": 11.345, "positions_angstrom": {"Ba": [[1.585, 10.097, 1.716], [2.932, 6.668, 3.855]], "Ge": [[6.19, 6.131, 0.966], [10.716, 4.926, 3.224], [1.2, 4.022, 7.108], [3.221, 0.57, 4.224], [0.627, 0.168, 9.852], [7.113, 1.583, 0.276], [0.348, 6.614, 0.784], [5.883, 5.317, 9.177]], "O": [[3.743, 6.695, 6.277], [3.92, 8.637, 10.858], [6.205, 11.169, 3.205], [7.827, 3.093, 0.722], [10.022, 9.861, 2.16], [2.311, 10.45, 4.471], [9.989, 5.352, 4.743], [6.599, 10.832, 8.188], [3.692, 0.349, 2.517], [3.355, 6.018, 10.797], [8.454, 3.388, 5.824], [4.694, 0.895, 5.092], [7.348, 1.169, 5.189], [1.882, 0.869, 10.874], [0.242, 2.884, 11.026], [7.406, 8.518, 7.05], [0.777, 0.142, 6.479], [0.381, 8.673, 3.867], [5.295, 6.876, 8.726], [1.389, 2.05, 1.864], [8.214, 0.242, 0.557], [0.126, 5.541, 10.772], [2.802, 3.558, 6.676], [0.975, 4.132, 8.824], [8.854, 9.226, 10.324], [0.762, 5.566, 6.336], [9.614, 1.047, 6.57], [2.179, 1.94, 4.337], [10.417, 10.433, 4.831], [3.761, 8.528, 2.152], [1.798, 5.688, 1.533], [10.91, 6.438, 2.385], [6.124, 7.866, 0.825], [7.386, 6.187, 5.313], [11.218, 1.204, 8.691], [4.917, 1.521, 7.845], [9.677, 4.046, 9.661], [0.775, 4.01, 3.682], [10.918, 10.924, 11.125], [5.283, 10.323, 0.886], [9.655, 3.909, 2.311], [4.737, 4.153, 8.602], [2.335, 7.725, 8.97], [1.418, 10.139, 9.147], [1.518, 7.89, 0.17], [10.994, 8.164, 9.013], [3.19, 3.85, 2.703], [9.977, 7.419, 6.273], [5.693, 1.534, 1.288], [6.281, 10.173, 5.571], [1.177, 8.768, 6.857], [6.455, 1.464, 10.036], [7.491, 1.917, 7.745], [4.737, 9.175, 7.355], [5.638, 3.803, 5.854], [9.789, 5.163, 7.422], [8.817, 8.48, 4.068], [6.096, 5.131, 10.877], [2.881, 3.305, 0.037], [7.753, 5.64, 1.577], [7.186, 3.816, 3.319], [0.145, 2.769, 6.535], [10.345, 7.751, 0.26], [7.395, 4.874, 8.412], [8.945, 6.636, 9.532], [4.788, 5.643, 1.878]], "Si": [[4.761, 8.777, 0.931], [11.256, 4.129, 10.052], [8.258, 1.87, 6.333], [5.221, 0.159, 1.966], [1.048, 8.718, 8.461], [10.505, 5.888, 6.185], [11.134, 1.278, 7.042], [10.186, 9.279, 3.68], [8.928, 5.193, 8.783], [2.806, 7.496, 10.599], [1.911, 2.991, 3.119], [6.258, 9.664, 7.116], [6.338, 1.062, 8.488], [8.073, 4.084, 1.98], [1.645, 2.318, 0.27], [9.783, 7.898, 10.091], [6.155, 0.198, 4.768]], "Ti": [[8.285, 7.718, 5.643], [9.375, 10.223, 0.436], [3.293, 4.843, 0.99], [0.769, 9.962, 5.445], [7.155, 4.375, 5.058], [4.512, 3.173, 7.142], [3.98, 7.57, 7.693]]}}, "run_times": ["melt and quench on the learned potential PET-MAD-S 1.6 (with VASP's single points, to correct its pressure), 6 runs (100 atoms): 7,381 to 8,745 s each on 4 vCPUs (AMD EPYC).", "r²SCAN+rVV10 relaxation in VASP, 6 runs (100 atoms): 1,038 to 4,173 s each on 16 vCPUs (AMD EPYC, Intel Xeon).", "r²SCAN response to a field in VASP, 4 runs (100 atoms): 1,150 to 3,427 s each on 16 vCPUs (AMD EPYC, Intel Xeon).", "r²SCAN+rVV10 force constants in VASP, 4 runs (100 atoms): 980 to 1,904 s each on 16 vCPUs (AMD EPYC, Intel Xeon).", "r²SCAN+rVV10 elastic constants in VASP, 5 runs (100 atoms): 1,696 to 2,998 s each on 16 vCPUs (AMD EPYC, Intel Xeon).", "HSE06 levels in VASP, 4 runs (100 atoms): 213 to 247 s each on 16 vCPUs (AMD EPYC, Intel Xeon).", "r²SCAN optical spectrum in VASP, 4 runs (100 atoms): 583 to 1,034 s each on 16 vCPUs (AMD EPYC, Intel Xeon).", "r²SCAN response to a field in VASP (again, by damped steps, as the Born charges had missed their sum rule), 3 runs (100 atoms): 2,208 to 2,830 s each on 16 vCPUs (AMD EPYC, Intel Xeon).", "r²SCAN+rVV10 elastic constants in VASP, with no result: 2,556 s on 16 vCPUs (Intel Xeon)."]}